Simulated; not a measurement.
{"formula": "MgGeN2", "space_group": "Cm", "property": "point defect", "of": {"defect": "Al on Mg's site", "site": ["Mg", "2a", 0, 0, 0]}, "method": {"name": "r²SCAN supercell at one k-point, searched from several starting structures in PBEsol, corrected for its size, and set against HSE06's band edges", "program": "VASP 6.6.1, with our DFT code for the band edges and the permittivity, and pydefect 0.10.1 for the correction"}, "notes": ["Charges from +1 to −1 were calculated, in a supercell of 80 atoms whose images lie 10.5 Å apart. There, at one mean-value k-point, away from Γ, VASP relaxed twelve defect structures with PBEsol, and then, with r²SCAN, the best at each charge that the defect held. A relaxation stops, often at its first step in the second functional, once it is predicted to gain under 4 meV more in the first or 8 meV in the second, and that gain is counted. One that runs out of steps may have up to 50 meV left. The size correction (after Kumagai and Oba) uses a static permittivity of 7.8 to 10.1 by axis. Of two sites it is on the one that is lowest at a charge of +1, by 0.17 eV in PBEsol. Its other charges were started only there, and on another site its levels may differ.", "The remaining notes are on the crystal's structure and ground state.", "The gap in r²SCAN is typically 20 to 30% too narrow, by our tests."], "caution": "Some of these results are doubtful; see the notes after them.", "structure": {"cell": {"a": 10.547, "b": 3.149, "c": 5.738, "beta": 98.56}, "sites": [["Mg", "2a", 0, 0, 0], ["Mg", "2a", 0.2491, 0, 0.7536], ["Ge", "2a", 0.4955, 0, 0.5144], ["Ge", "2a", 0.7463, 0, 0.2661], ["N", "2a", 0.2004, 0, 0.0944], ["N", "2a", 0.4428, 0, 0.7956], ["N", "2a", 0.6728, 0, 0.5405], ["N", "2a", 0.9296, 0, 0.3325]], "relaxed_in": "r²SCAN", "starting_structure": "a calculated one from the Alexandria database"}, "values": {"host_band_gap_eV": 2.76, "stable_charges": [1, 0], "transition_levels": [{"charges": "+1/0", "above_valence_band_eV": 2.72, "below_conduction_band_eV": 0.04, "kind": "shallow donor"}], "formation_energy_with_fermi_level_at_valence_band_top_eV": {"+1": -1.2, "0": 1.52}, "formation_energy_with_fermi_level_in_mid_gap_eV": 0.18, "growth_for_these_energies": {"chemical_potentials_from_elements_at_0_K_eV": {"Al": -2.51, "Mg": -1.03}, "in_equilibrium_with": ["elemental Ge", "solid Mg₃N₂ from the Materials Project", "solid AlN from the Materials Project"]}}, "ground_state": {"method": "r²SCAN", "program": "our DFT code", "energy_above_hull_meV_per_atom": 99, "magnetic_order": "none"}, "notes_on_the_results": {"notes": ["Aligned by the mean electrostatic potential, HSE06's valence-band top lies 0.62 eV below r²SCAN's, and its conduction-band bottom 0.19 eV above r²SCAN's, whose gap is 1.94 eV with the supercell's settings. Unless it is said below, a deep level stays put while those edges move, so its depth changes by that edge's shift.", "The level (+1/0) is shallow: no deeper state of its electron was found by a search that began in PBEsol, and a hydrogen-like model with a calculated band mass of 0.24 free-electron masses binds it by roughly 0.041 eV.", "At a charge of +1, it has 4 N at 1.85 to 2.02 Å, where Mg had 4 N at 2.00 to 2.15 Å.", "By these energies the crystal can't form from N₂ at 1000 K and 1 bar (−1.03 eV for N), so the growth that needs the least of that gas is taken, whether or not it is the best.", "At a charge of −1 the extra electrons spread widely from each of the search's usual starting structures that settled in PBEsol, whose conduction band lies too low. So four distorted starting structures were relaxed again at a k-point where that band lies 0.42 eV higher. The lowest structure that kept those electrons localised was relaxed in r²SCAN at the usual k-point, and kept them there too.", "With the Fermi level at the valence-band top, the formation energy is 5.74 eV at a charge of −1. By these runs that charge is never stable, and in a larger cell the defect may not keep it.", "With the Fermi level less than 1.20 eV above the valence-band top its energy is below zero, so it would form until it had pushed the Fermi level back.", "Only the nearest neighbours are listed, so longer bonds may be left out. HSE06 often makes so wide a gap too narrow, by a few tenths of an eV or, in the widest, by over 2 eV, so levels may lie further from one edge or both than is given, and one just inside the true gap may be missed. The edges' error also passes into the formation energies of charged states, and of those with a shallow or localised carrier.", "The remaining notes are on the crystal's structure and ground state.", "The crystal lies 99 meV per atom above another structure of this formula, one from the Materials Project in space group Pna2_1."], "on_the_method": {"known_error": "Twenty donors' levels were 0.15 eV from measured ones on average, but the seven deeper than 0.1 eV were 0.4 off and the worst 1.4; formation energies were 0.5 eV off for Schottky and Frenkel pairs, nearly all in halides, and a like calculation of neutral oxygen vacancies was 0.8 eV off."}}, "run_times": {"this_property": ["Our DFT code, r²SCAN single point (8 atoms, 96 k-points): 9 s on 4 vCPUs (Intel Xeon).", "Our DFT code, HSE06 single point with band energies (8 atoms, 96 k-points, bands at 2 k-points): 14 min on 16 vCPUs (Intel Xeon).", "Our DFT code, r²SCAN single point with band energies (8 atoms, 225 k-points, bands at 4 k-points): 12 s on 4 vCPUs (Intel Xeon).", "Our DFT code, r²SCAN DFPT Γ-point phonons, permittivity and Born charges with their ground state (8 atoms, 160 k-points, further k-points of its own for the field's response): 42 s on 16 vCPUs (Intel Xeon).", "pydefect, finite-size charge corrections, 16 runs: 2 s each on 4 vCPUs (AMD EPYC), summing to 32 s.", "Its runs, timed or not, include those on the perfect crystal, and any on an element, but not those behind its hull of competing phases."]}}